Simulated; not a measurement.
{"subject": "A step of wet etching: the Ge–Ge bond of GeH(OH)₂–GeH₃, attacked in water by H₂O₂ with HCl, as an oxidant, with 3 further water molecules", "context": "The cluster is a free molecule that stands for one site of germanium, with no lattice to hold it. The etchant is met in the SC-2 clean. Clusters and etchants are crossed systematically, so this needn't be a workable etch, and one step's rate isn't a film's etch rate.", "cluster_smiles": "[OH][GeH:1]([OH])[GeH3:2]", "etchant_smiles": "[OH:3][OH:4].Cl", "numbered_atoms": "1 is the centre, 2 leaves it, and 3 or an atom like it attacks, and parts from 4. Protons on N, O, S and halogens are free to move, so the names are of the starting forms.", "total_charge": 0, "method": {"search": "A learned potential (OrbMol-v2), with a correction for the solvent that we fitted to DFT, searched at random for the complexes, intermediates and saddles, with protons passing directly or by way of the other molecules. It kept only paths on which the named etchant breaks the named bond, though a water may bind the centre too, and which leave the cluster's other bonds whole. So an attack by another of the molecules, on another bond or on a capping group may be faster. Most of that search ran on a quicker network that we taught to copy the potential, which then refined the lowest. All structures are closed shells, so no path by way of radicals, or of the solid's own electrons and holes, was searched.", "structures_and_vibrations": "B3LYP-D4 in PySCF, in a C-PCM continuum of water with SMD's radii (but at least 2 Å for metals), then converged the lowest candidates, followed each saddle downhill to both its ends by relaxations in short steps, and gave the vibrations, by differences of its forces. Its basis is def2-SVP on H to F, and def2-TZVP on heavier atoms without the main groups' f functions, with diffuse functions on N, chalcogens and halogens. Every structure, vibration and energy here is from DFT or beyond. ", "energies": "Final energies are single points by PySCF, in the def2-TZVPD basis with density fitting, in SMD's continuum of water at 25 °C, with SMD18's radii for Br and I and at least 2 Å for each metal. Elements past Kr have def2's scalar-relativistic core potentials, and there is no other relativity, no spin–orbit coupling and no counterpoise correction. The second continuum is C-PCM, with 1.2 times the van der Waals radii (1.32 Å for H, and at least 2.4 Å for metals) and no surface tensions. The values in a vacuum are on the same structures. There most ions with two or more negative charges don't bind their last electrons, which only the basis holds in. CCSD(T) is a composite estimate of its basis limit in a vacuum, with ωB97M-V's solvation energy added: Hartree–Fock in quadruple zeta, MP2's correlation extrapolated from triple and quadruple zeta (both by PySCF), and Psi4's DLPNO-CCSD(T) less its local MP2 in triple zeta, with its normal cut-offs, but for a tight one on pairs and looser ones on triples. The bases are jun-cc-pV(n+d)Z for H, B to F and Al to Cl, cc-pwCVnZ for the d block, and aug-cc-pwCVnZ less its highest diffuse shell for the heavier p block, with core potentials from Cu on. The d block's outer cores and the heavier p block's d shells are correlated, and other cores are frozen. On 14 small reactions of ours, the local approximation was 0.014 eV (0.6% of their mean size) from canonical CCSD(T) on average, and at most 0.04 eV (3%), and bound every complex a little too weakly.", "charges_and_bond_orders": "Charges, Wiberg's bond orders (both in intrinsic atomic orbitals) and frontier levels are ωB97M-V's in SMD. Atoms are numbered by their lines in that point's own structure, and angles are in degrees.", "free_energies": "A free energy adds to each method's energy the zero-point and thermal terms of a rigid rotor and harmonic oscillator, with Grimme's free-rotor entropy for soft modes, at 1 mol/L. Each state is the lowest arrangement that was found for it, with no symmetry number or entropy of conformers, so values are for one bond. Changes of conformer and of hydrogen bonds, the moves of protons away from an intermediate's centre or within the reactants' and products' complexes, and a metal's uptake of water are all taken to be fast.", "barriers_and_rates": "The barrier is the largest rise in free energy along the path, from the separate reactants, their complex, or any intermediate that is reached before that rise's top. B3LYP-D4, with estimated thermal terms, judges which minima off the path are so reached. But where such a minimum seemed deep enough to raise the barrier, and its way in lay within about 30 kJ/mol of that top, ωB97M-V at 25 °C settles it for all methods. Every method's barrier is along the path that is lowest by ωB97M-V, which needn't be its own lowest. Rates are Eyring's, with no tunnelling or recrossing. The continuum is that of pure water at 25 °C at every temperature, which is a rough stand-in for a hot or concentrated bath, and its own entropy is counted in the energy. Bringing molecules together costs a gas's entropy here, so a barrier from the separate reactants probably grows too fast with temperature, by roughly 15 kJ/mol in 100 K, and these rates give no reliable activation energy."}, "known_errors": "These calculations missed their check against measurements, in every method. On 31 measured rates of molecules in water, ωB97M-V's barriers are 13 kJ/mol (17%) off on average, which is over a hundredfold in rate. It orders 49 of 53 clearly different pairs of molecules' rates rightly, but its differences are about as far off as the measured ones are large. Against 19 etch rates of Si, Ge and their compounds, each taken as one site's barrier, it's 27 kJ/mol (30%) off, and orders only 16 of 21 clear pairs rightly, so it doesn't predict selectivities. Its 22 activation energies are 30 kJ/mol (51%) too low on average. No molecule tested an oxidation, fluoride's attack on Si, or any bond of Si or Ge but Si–O, and nothing tested HfO₂, ZrO₂, a low-k film or any III–V compound but AlN. For bonds of Ge, ωB97M-V rightly makes SiGe slower than Si in TMAH, but with a barrier 40 kJ/mol (46%) too high. That of Ge in H₂O₂ is 57 (83%) too high, which wrongly makes it slower than Si there, though it really etches far faster. In our oxidations by peroxides, ωB97M-V is on average 14 kJ/mol (about 12% of the barrier) above CCSD(T) at 100 highest saddles whose O–O is over 1.7 Å, by up to 49, but on average level with it at 292 shorter ones. So a barrier with a long O–O is probably too high, and its choice between two mechanisms with unlike O–O lengths is unreliable. The products' complex is the lowest oxidised form that was found, which may lie further steps beyond the last saddle. In our own tests, three new searches in place of the one, with an earlier and less thorough way of following them up, moved 102 barriers by 4 kJ/mol (6%) on average, 13 of them by over 10, and by at most 26. Converging and vibrating the structures again in a triple-zeta basis on every atom moved 21 smaller cases' barriers by 1.2 kJ/mol (1.4%) on average, and by at most 4. The forces leave out the grid's response. Adding it, on a finer grid, moved 34 structures' free energies by 0.3 kJ/mol on average (0.4% of a typical barrier), and by at most 3.", "separate_reactants": {"about": "The zero of every level is the cluster alone at 1 mol/L, and the etchant together with its waters at 1 mol/L, each in the continuum. That leaves out the coming together of Cl⁻, H₃O⁺ and H₂O₂ from a dilute bath, whose free energy is +42 kJ/mol by ωB97M-V at 1 mol/L, from three waters round each.", "cluster": {"centre": "Ge2", "centre's_charge": 1.05, "centre's_neighbours": [{"atoms": "Ge2–Ge4", "group": "GeH₃, which leaves", "length_ang": 2.439, "bond_order": 0.94, "charge": 0.25}, {"atoms": "Ge2–O1", "group": "OH", "length_ang": 1.823, "bond_order": 0.74, "charge": -0.89, "hydrogen_bonds_accepted": 0, "angle_from_the_leaving_atom": 111}, {"atoms": "Ge2–O3", "group": "OH", "length_ang": 1.823, "bond_order": 0.74, "charge": -0.89, "hydrogen_bonds_accepted": 0, "angle_from_the_leaving_atom": 111}, {"atoms": "Ge2–H6", "group": "H", "length_ang": 1.534, "bond_order": 0.93, "charge": -0.1, "angle_from_the_leaving_atom": 121}], "highest_filled_eV": -9.793, "lowest_empty_eV": 1.009}, "etchant_with_its_waters": {"molecules": "H₂O₂ + Cl⁻ + H₃O⁺ + 2 H₂O", "highest_filled_eV": -9.955}}, "mechanism": "oxidation in several steps", "lowest_path_found": [{"point": "the reactants' complex", "molecules": "Ge₂H₇O₂⁺ + H₂O₂ + Cl⁻ + 3 H₂O", "free_energy_at_25_C_kJ_per_mol": {"ωB97M-V": 6.2, "PBE0-D3(BJ)": 3.2, "r²SCAN-D4": 4.0, "LC-ωPBE-D3(BJ)": 8.4, "ωB97M-V in C-PCM": 8.2}, "energy_without_thermal_terms_by_ωB97M-V_kJ_per_mol": -56.7, "centre": "Ge2", "centre's_charge": 1.01, "centre's_neighbours": [{"atoms": "Ge2–Ge4", "group": "GeH₃, which leaves", "length_ang": 2.432, "bond_order": 0.96, "charge": 0.32}, {"atoms": "Ge2–O1", "group": "OH₂", "length_ang": 1.909, "bond_order": 0.58, "charge": -0.69, "hydrogen_bonds_accepted": 0, "angle_from_the_leaving_atom": 105}, {"atoms": "Ge2–O3", "group": "OH", "length_ang": 1.806, "bond_order": 0.79, "charge": -0.84, "hydrogen_bonds_accepted": 1, "angle_from_the_leaving_atom": 109}, {"atoms": "Ge2–H12", "group": "H", "length_ang": 1.532, "bond_order": 0.93, "charge": -0.07, "angle_from_the_leaving_atom": 126}]}, {"point": "saddle 1", "what": "Between the two ends of its descents, Ge2–O6 forms, H19 moves from O8 to O3 and H21 moves from O6 to O8.", "unstable_mode_per_cm": "93i", "that_mode_mostly_changes": ["O6–H21", "O3–H19"], "free_energy_at_25_C_kJ_per_mol": {"ωB97M-V": 61.7, "PBE0-D3(BJ)": 63.5, "r²SCAN-D4": 57.2, "LC-ωPBE-D3(BJ)": 65.8, "ωB97M-V in C-PCM": 53.9}, "energy_without_thermal_terms_by_ωB97M-V_kJ_per_mol": 7.0, "centre": "Ge2", "centre's_charge": 1.0, "centre's_neighbours": [{"atoms": "Ge2–Ge4", "group": "GeH₃, which leaves", "length_ang": 2.437, "bond_order": 0.94, "charge": 0.28}, {"atoms": "Ge2–O1", "group": "OH₂", "length_ang": 2.239, "bond_order": 0.29, "charge": -0.73, "hydrogen_bonds_accepted": 0, "angle_from_the_leaving_atom": 87}, {"atoms": "Ge2–O3", "group": "OH", "length_ang": 1.846, "bond_order": 0.7, "charge": -0.82, "hydrogen_bonds_accepted": 1, "angle_from_the_leaving_atom": 116}, {"atoms": "Ge2–O6", "group": "O(O)", "length_ang": 2.011, "bond_order": 0.46, "charge": -0.48, "hydrogen_bonds_accepted": 1, "angle_from_the_leaving_atom": 101}, {"atoms": "Ge2–H12", "group": "H", "length_ang": 1.531, "bond_order": 0.91, "charge": -0.09, "angle_from_the_leaving_atom": 129}], "other_changing_bonds": [{"atoms": "O3–H19", "length_ang": 1.539, "bond_order": 0.19}, {"atoms": "O6–H21", "length_ang": 1.414, "bond_order": 0.26}, {"atoms": "O8–H19", "length_ang": 1.038, "bond_order": 0.63}, {"atoms": "O8–H21", "length_ang": 1.076, "bond_order": 0.56}]}, {"point": "intermediate 1", "what": "an adduct", "molecules": "Ge₂H₉O₄⁺ + Cl⁻ + 3 H₂O", "free_energy_at_25_C_kJ_per_mol": {"ωB97M-V": 28.5, "PBE0-D3(BJ)": 36.8, "r²SCAN-D4": 33.1, "LC-ωPBE-D3(BJ)": 37.1, "ωB97M-V in C-PCM": 30.7}, "energy_without_thermal_terms_by_ωB97M-V_kJ_per_mol": -29.8, "centre": "Ge2", "centre's_charge": 0.98, "centre's_neighbours": [{"atoms": "Ge2–Ge4", "group": "GeH₃, which leaves", "length_ang": 2.441, "bond_order": 0.94, "charge": 0.31}, {"atoms": "Ge2–O1", "group": "OH₂", "length_ang": 2.154, "bond_order": 0.34, "charge": -0.7, "hydrogen_bonds_accepted": 0, "angle_from_the_leaving_atom": 92}, {"atoms": "Ge2–O3", "group": "OH₂", "length_ang": 2.127, "bond_order": 0.35, "charge": -0.7, "hydrogen_bonds_accepted": 0, "angle_from_the_leaving_atom": 95}, {"atoms": "Ge2–O6", "group": "O(O)", "length_ang": 1.854, "bond_order": 0.69, "charge": -0.48, "hydrogen_bonds_accepted": 1, "angle_from_the_leaving_atom": 117}, {"atoms": "Ge2–H12", "group": "H", "length_ang": 1.526, "bond_order": 0.93, "charge": -0.06, "angle_from_the_leaving_atom": 135}]}, {"point": "saddle 2", "what": "Between the two ends of its descents, Ge4–O6 forms, Ge2–Ge4 breaks, O5–O6 breaks and H13 moves from O3 to O5.", "unstable_mode_per_cm": "537i", "that_mode_mostly_changes": ["O5–O6", "Ge4–O6"], "free_energy_at_25_C_kJ_per_mol": {"ωB97M-V": 141.0, "PBE0-D3(BJ)": 116.0, "r²SCAN-D4": 73.2, "LC-ωPBE-D3(BJ)": 168.1, "ωB97M-V in C-PCM": 140.4}, "energy_without_thermal_terms_by_ωB97M-V_kJ_per_mol": 86.5, "centre": "Ge2", "centre's_charge": 1.19, "centre's_neighbours": [{"atoms": "Ge2–Ge4", "group": "GeH₃(O), which leaves", "length_ang": 2.6, "bond_order": 0.6, "charge": 0.31}, {"atoms": "Ge2–O1", "group": "OH₂", "length_ang": 1.889, "bond_order": 0.58, "charge": -0.7, "hydrogen_bonds_accepted": 0, "angle_from_the_leaving_atom": 96}, {"atoms": "Ge2–O3", "group": "OH₂", "length_ang": 2.02, "bond_order": 0.43, "charge": -0.69, "hydrogen_bonds_accepted": 0, "angle_from_the_leaving_atom": 150}, {"atoms": "Ge2–O6", "group": "O(Ge)(O)", "length_ang": 1.816, "bond_order": 0.74, "charge": -0.54, "hydrogen_bonds_accepted": 1, "angle_from_the_leaving_atom": 67}, {"atoms": "Ge2–H12", "group": "H", "length_ang": 1.527, "bond_order": 0.9, "charge": -0.06, "angle_from_the_leaving_atom": 110}], "other_changing_bonds": [{"atoms": "Ge4–O6", "length_ang": 2.513, "bond_order": 0.25}, {"atoms": "O5–O6", "length_ang": 1.777, "bond_order": 0.64}]}, {"point": "the products' complex", "molecules": "Ge₂H₆O₃ + H₃O⁺ + Cl⁻ + 3 H₂O", "free_energy_at_25_C_kJ_per_mol": {"ωB97M-V": -373.9, "PBE0-D3(BJ)": -364.7, "r²SCAN-D4": -373.2, "LC-ωPBE-D3(BJ)": -373.4, "ωB97M-V in C-PCM": -369.8}, "energy_without_thermal_terms_by_ωB97M-V_kJ_per_mol": -438.9, "centre": "Ge2", "centre's_charge": 1.48, "centre's_neighbours": [{"atoms": "Ge2–Ge4", "group": "GeH₃(O), which leaves", "length_ang": 3.281, "bond_order": 0, "charge": 0.83}, {"atoms": "Ge2–O1", "group": "OH", "length_ang": 1.794, "bond_order": 0.75, "charge": -0.85, "hydrogen_bonds_accepted": 1}, {"atoms": "Ge2–O3", "group": "OH", "length_ang": 1.778, "bond_order": 0.81, "charge": -0.88, "hydrogen_bonds_accepted": 0}, {"atoms": "Ge2–O6", "group": "O(Ge)", "length_ang": 1.801, "bond_order": 0.71, "charge": -0.9, "hydrogen_bonds_accepted": 1}, {"atoms": "Ge2–H12", "group": "H", "length_ang": 1.52, "bond_order": 0.9, "charge": -0.08}]}], "barrier": {"at_25_C_kJ_per_mol": {"ωB97M-V": 141.0, "PBE0-D3(BJ)": 116.0, "r²SCAN-D4": 73.2, "LC-ωPBE-D3(BJ)": 168.1, "ωB97M-V in C-PCM": 140.4}, "range_over_the_methods_kJ_per_mol": 94.9, "that_range_as_percent_of_ωB97M-V's_barrier": 67, "by_ωB97M-V_it_runs": "from the separate reactants to saddle 2", "its_parts_by_ωB97M-V_kJ_per_mol": {"energy_in_a_vacuum": 37.6, "the_continuum": 48.9, "zero_point_energy": -1.1, "thermal_enthalpy": -0.9, "minus_T_times_entropy": 56.5}, "the_same_rise_by_the_structures'_B3LYP-D4_kJ_per_mol": 105.0}, "rates": [{"celsius": 25, "barrier_by_ωB97M-V_kJ_per_mol": 141.0, "log10_of_the_rate_per_second_with_1_mol_per_L_of_etchant_with_its_parts_together": {"ωB97M-V": -11.9, "PBE0-D3(BJ)": -7.5, "r²SCAN-D4": 0.0, "LC-ωPBE-D3(BJ)": -16.6, "ωB97M-V in C-PCM": -11.8}}, {"celsius": 80, "barrier_by_ωB97M-V_kJ_per_mol": 151.7, "log10_of_the_rate_per_second_with_1_mol_per_L_of_etchant_with_its_parts_together": {"ωB97M-V": -9.6, "PBE0-D3(BJ)": -5.9, "r²SCAN-D4": 0.5, "LC-ωPBE-D3(BJ)": -13.6, "ωB97M-V in C-PCM": -9.5}}], "net_reaction": {"about": "That bond's reaction with the neutral reagent, between separate molecules in the continuum with no explicit water, each at 1 mol/L but for water, which is pure. The path's own products may differ from these, as by taking up water. Against eight measured equilibria, ωB97M-V's net reactions are 28 kJ/mol (109%) too favourable for the four in which HF replaces a borate's OH, and 6 (47%) off on average for the rest.", "smiles": "OO + [OH][GeH]([OH])[GeH3] >> O + [OH][GeH]([OH])[O][GeH3]", "free_energy_at_25_C_kJ_per_mol": {"ωB97M-V": -373.8, "PBE0-D3(BJ)": -357.1, "r²SCAN-D4": -367.5, "LC-ωPBE-D3(BJ)": -372.7, "CCSD(T)": -381.3, "ωB97M-V in C-PCM": -374.1}, "energy_without_thermal_terms_by_ωB97M-V_kJ_per_mol": -387.8}, "other_saddles_or_held_points": {"about": "These are the structures' own B3LYP-D4 energies, with no thermal terms, above the reactants' complex. None is on the paths above.", "list": [{"between": ["an adduct", "an adduct"], "is_a_saddle": true, "energy_kJ_per_mol": 72.1, "changing_bonds_ang": ["O–H 1.28", "O–H 1.15"]}, {"between": ["the products' complex", "a side reaction's product"], "is_a_saddle": true, "energy_kJ_per_mol": 117.5, "changing_bonds_ang": ["Ge–O 2.02", "Ge–Ge 2.60", "Ge–O 2.50", "O–O 1.77"]}, {"between": ["the reactants' complex", "the products' complex"], "is_a_saddle": true, "energy_kJ_per_mol": 128.6, "changing_bonds_ang": ["Ge–Ge 2.58", "Ge–O 2.13", "Ge–O 2.63", "O–O 1.71", "O–H 1.05", "O–H 1.47"]}]}, "starts_in_the_search": 8160, "doubts": ["Some of these results are doubtful; see the notes after them."], "series": ["Ge–GeH₃, with H or OH on the centre, in which what changes is the number of OH groups on the centre", "GeH(OH)₂–GeH₃ with each etchant"], "structures_ang": {"the separate cluster": ["O -1.047 -1.792 -0.688", "Ge -0.960 -0.060 -0.128", "O -1.459 -0.061 1.626", "Ge 1.295 0.834 -0.391", "H -0.234 -2.281 -0.481", "H -2.161 0.590 -0.828", "H -0.713 -0.266 2.212", "H 1.329 2.286 0.114", "H 2.259 -0.032 0.440", "H 1.692 0.783 -1.876"], "the reactants' complex": ["O -0.298 -0.831 1.478", "Ge -1.847 -0.080 0.650", "O -1.271 0.304 -1.018", "Ge -2.272 1.993 1.849", "O 1.981 -1.200 -2.889", "O 2.447 -0.976 -1.543", "Cl -0.921 -2.336 -2.605", "O 1.479 0.999 1.768", "O 0.802 -2.599 0.025", "O 1.237 1.330 -0.921", "H 0.421 -0.121 1.668", "H -2.764 -1.307 0.599", "H 1.138 1.749 2.281", "H -1.218 3.006 1.382", "H -3.691 2.459 1.496", "H -2.139 1.698 3.349", "H 1.067 -1.572 -2.768", "H 2.074 -0.073 -1.330", "H -1.201 -0.512 -1.578", "H 0.160 -2.722 -0.714", "H 1.475 1.299 0.825", "H 1.528 -2.094 -0.411", "H 0.154 -1.584 0.915", "H 0.289 1.058 -1.033", "H 1.369 2.115 -1.474"], "saddle 1": ["O 0.707 1.593 0.673", "Ge 0.916 -0.247 -0.587", "O -0.761 -0.737 0.008", "Ge 0.960 1.253 -2.507", "O 1.946 -2.113 -2.523", "O 0.944 -2.040 -1.497", "Cl -2.405 1.824 0.746", "O -1.438 -2.465 -1.684", "O 1.043 0.875 3.228", "O -1.661 0.729 3.598", "H -0.231 1.901 0.673", "H 2.039 -0.604 0.389", "H -1.332 0.039 0.231", "H -0.206 2.238 -2.334", "H 0.786 0.444 -3.804", "H 2.298 2.009 -2.524", "H 1.492 -1.762 -3.312", "H -1.968 1.053 2.718", "H -1.438 -1.758 -0.923", "H -1.714 -3.320 -1.308", "H -0.368 -2.466 -1.808", "H 1.393 1.569 3.808", "H 0.081 0.804 3.458", "H 0.896 1.364 1.628", "H -1.982 -0.184 3.652"], "intermediate 1": ["O 2.839 0.350 -0.574", "Ge 0.835 -0.177 -1.161", "O -1.110 -0.517 -1.951", "Ge 0.812 -2.101 0.341", "O 0.200 1.446 0.953", "O 0.183 1.424 -0.490", "Cl -2.637 0.821 1.926", "O -2.802 -1.429 -0.189", "O 2.645 0.669 2.034", "O -2.460 2.447 -0.856", "H 3.107 1.422 2.435", "H 1.287 0.058 -2.599", "H -1.780 -0.896 -1.291", "H 0.046 -1.703 1.607", "H 2.265 -2.476 0.657", "H 0.090 -3.230 -0.407", "H -0.732 1.196 1.216", "H -1.530 2.158 -0.944", "H -1.104 -1.113 -2.718", "H -2.466 -2.252 0.199", "H -2.770 -0.766 0.546", "H 2.921 0.498 0.416", "H 1.730 0.984 1.866", "H 3.158 1.163 -1.002", "H -2.726 2.024 -0.014"], "saddle 2": ["O 0.271 -0.827 1.263", "Ge 1.409 0.278 0.238", "O 1.096 -0.867 -1.396", "Ge 0.974 2.458 1.586", "O 0.798 1.382 -2.549", "O 0.851 1.663 -0.795", "Cl -1.169 -2.936 -1.606", "O -2.020 1.671 -0.787", "O -2.085 -0.728 0.464", "O 0.671 -3.333 0.902", "H -0.758 -0.742 0.983", "H 2.849 -0.188 0.440", "H 0.905 -0.153 -2.094", "H -0.478 2.955 1.563", "H 1.302 1.906 2.997", "H 1.963 3.580 1.235", "H -0.135 1.618 -2.699", "H 0.287 -3.894 1.594", "H 0.340 -1.522 -1.418", "H -1.051 1.807 -0.718", "H -2.410 2.392 -0.269", "H -2.008 -1.407 -0.246", "H -2.158 0.145 -0.008", "H 0.487 -1.833 1.196", "H 0.070 -3.426 0.123"], "the products' complex": ["O 0.952 -1.372 1.166", "Ge -0.831 -1.486 1.000", "O -1.259 -2.467 -0.419", "Ge -2.235 1.366 1.814", "O -0.435 1.064 -1.531", "O -1.414 0.186 0.670", "Cl 2.759 -1.499 -1.420", "O -0.058 -1.267 -2.624", "O 1.966 1.510 -0.894", "O 1.803 1.189 1.819", "H 1.456 -1.456 0.318", "H -1.440 -2.057 2.270", "H -0.888 -2.103 -1.257", "H -1.121 2.219 2.439", "H -3.162 2.176 0.902", "H -2.979 0.516 2.852", "H -0.355 0.211 -2.071", "H -0.873 0.772 -0.650", "H 2.351 0.629 -1.117", "H -0.158 -1.475 -3.566", "H 0.897 -1.415 -2.396", "H 1.948 1.512 0.098", "H 0.553 1.314 -1.279", "H 1.040 1.668 2.178", "H 1.481 0.264 1.696"]}, "notes_on_the_results": {"doubts": ["The structures' own method gives a barrier 36 kJ/mol lower, so ωB97M-V's own saddle may lie elsewhere."]}, "run_times": ["search by a learned potential (OrbMol-v2) plus a model of solvation (25 atoms): 593 s on 32 vCPUs (AMD EPYC).", "convergence of saddles, with the descents to their ends, by B3LYP-D4 in C-PCM water, in PySCF, 5 runs (25 atoms): 814 to 2,238 s each on 8 vCPUs (AMD EPYC).", "relaxation of the lowest candidates by B3LYP-D4 in C-PCM water, in PySCF, 3 runs (25 atoms): 359 to 573 s each on 8 vCPUs (AMD EPYC, Intel Xeon).", "vibrations by B3LYP-D4 in C-PCM water, in PySCF, 5 runs (25 atoms): 917 to 1,385 s each on 16 vCPUs (AMD EPYC, Intel Xeon).", "def2-TZVPD single points in PySCF, in four functionals in SMD water, and in ωB97M-V also in C-PCM and a vacuum, 11 runs (3 to 25 atoms): 18 to 1,264 s each on 4 vCPUs (AMD EPYC, Intel Xeon).", "search by a learned potential (OrbMol-v2) plus a model of solvation, 3 runs (3 to 10 atoms): 10 to 240 s each on 4 vCPUs (AMD EPYC).", "relaxation of the lowest candidates by B3LYP-D4 in C-PCM water, in PySCF, 5 runs (3 to 15 atoms): 17 to 349 s each on 4 vCPUs (AMD EPYC, Intel Xeon).", "vibrations by B3LYP-D4 in C-PCM water, in PySCF, 5 runs (3 to 15 atoms): 7 to 344 s each on 4 vCPUs (AMD EPYC).", "search by a learned potential (OrbMol-v2) plus a model of solvation, 2 runs (11 to 15 atoms): 72 to 351 s each on 16 vCPUs (AMD EPYC)."]}